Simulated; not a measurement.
{"formula": "SrY4Zn5", "space_group": "P4/mmm", "property": "Bader charges", "method": {"name": "r²SCAN, with Bader's analysis of the density", "program": "our DFT code", "known_error": "In our tests on over 100 crystals, our DFT code's and VASP's mean charges of an element differed by 0.01 e in the median, and by about 0.3 e at most, in perchlorates, where our DFT code's match a calculation with all the electrons."}, "notes": ["Sites are numbered by element in the order of the structure's list, and are given only where an element's atoms differ by 0.05 e or more.", "A Bader charge is not an oxidation state: in a salt it's usually smaller, and in an alloy it also counts how the atoms share the space.", "Our own script averages the atoms' charges, and gives any maximum of the density on a bond between two like atoms of a non-metal or metalloid to those atoms.", "Electrons between the atoms, as in an electride, count as an atom's unless the density has a maximum there."], "structure": {"cell": {"a": 3.617, "c": 18.152}, "sites": [["Sr", "1a", 0, 0, 0], ["Y", "2g", 0, 0, 0.2092], ["Y", "2g", 0, 0, 0.403], ["Zn", "1d", 0.5, 0.5, 0.5], ["Zn", "2h", 0.5, 0.5, 0.1206], ["Zn", "2h", 0.5, 0.5, 0.3051]], "relaxed_in": "r²SCAN", "starting_structure": "a calculated one from the Alexandria database"}, "values": {"mean_charges_e": {"Sr": 1.23, "Y": 1.48, "Zn": -1.43}, "charges_of_unlike_sites_e": {"Zn1": -1.48, "Zn2": -1.39, "Zn3": -1.45}, "mean_basin_volumes_Å3": {"Sr": 21.1, "Y": 17.8, "Zn": 29.1}}, "ground_state": {"method": "r²SCAN", "program": "our DFT code", "energy_above_hull_meV_per_atom": 30, "magnetic_order": "none"}, "run_times": {"this_property": ["Our DFT code, r²SCAN single point with Bader charges (10 atoms, 392 k-points): 35 s on 4 vCPUs (AMD EPYC)."]}}